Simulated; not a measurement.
{"formula": "FePtO4", "space_group": "Cmmm", "property": "orbital make-up of the electronic states", "method": {"name": "r²SCAN+U (U = 2.5 eV on Fe), with Löwdin's projections of the states", "program": "our DFT code", "known_error": "In our tests on eleven compounds of Cr to Ni, VASP's U, which acts on other orbitals than our DFT code's, gave the d states 1 to 9 points more of the valence edge, in one made the lowest empty state another band's, and moved the d states' centre up by up to 0.4 eV and the anion's p down by up to 0.6 in the five where those were compared, while another choice of orbitals often changes a share by 10 to 60% of itself."}, "notes": ["Our DFT code projects the states on free atoms' orbitals, made orthogonal by Löwdin's method, and our own script averages over energy, so counts and shares are approximate.", "A shell's centre is the mean energy of the middle 80% of its filled states, over all its element's atoms, and its marks are the means around their 10% and 90% points. Its count includes its share of the bonds, so a formally empty shell has one too.", "What a shell has below the lowest energy that is counted, as in the 2s bands of N, O and F, is left out, so its count can be short.", "Energies are from the Fermi level, and states are counted down to −12 eV. A shell may have gaps between its marks, so its centre is a mean and needn't be a level. Weight in a distant band can pull a mark far out, and the centre too.", "The U lowers the filled states of the shell that it acts on and raises the empty ones, so these figures depend on its size.", "Densities of states are of both spins, and are converged to about 5%, except beside narrow peaks and in dips. Those at the Fermi level are averaged over about 0.1 eV, so beside a steep edge they take in its tail.", "The rest of the states lies in shells that aren't named, such as most elements' outer s, or in no orbital, as between the atoms. Most metals' empty p shells aren't projected on, so their neighbours' counts and shares take in part of that weight.", "These states are calculated without spin–orbit coupling, which would split Pt 5d.", "The remaining notes are on the crystal's structure and ground state.", "r²SCAN+U can choose the wrong magnetic order, or give one to a crystal that really has none."], "caution": "The crystal's structure or ground state is in some doubt; see the notes after the results.", "structure": {"cell": {"a": 6.368, "b": 6.589, "c": 3.065}, "sites": [["Fe", "2a", 0, 0, 0], ["Pt", "2c", 0.5, 0, 0.5], ["O", "4h", 0.1928, 0, 0.5], ["O", "4i", 0, 0.3096, 0]], "relaxed_in": "r²SCAN+U (U = 2.5 eV on Fe)", "starting_structure": "a calculated one, made by putting other elements into a structure from the Materials Project or the Crystallography Open Database and relaxing it with the learned potential PET-OMat"}, "values": {"filled_shells": {"Fe 3d": {"electrons_per_atom": 5.6, "centre_eV": -6.14, "lower_mark_eV": -7.9, "upper_mark_eV": -2.2}, "Pt 5d": {"electrons_per_atom": 7.4, "centre_eV": -4.53, "lower_mark_eV": -7.6, "upper_mark_eV": -0.9}, "O 2p": {"electrons_per_atom": 4.9, "centre_eV": -3.76, "lower_mark_eV": -7.3, "upper_mark_eV": -1.0}}, "states_at_the_fermi_level_per_eV_per_atom": 0.41, "mean_states_per_eV_per_atom_in_ranges_from_the_fermi_level": {"−1.5 to 0 eV": 0.57, "−0.3 to 0 eV": 0.41, "0 to 0.3 eV": 0.37, "0 to 1.5 eV": 0.12}, "shares_at_the_fermi_level_percent": {"O 2p": 63, "Pt 5d": 29, "Fe 3d": 6, "the rest": 2}, "states_at_the_fermi_level_per_eV_per_atom_of_its_element": {"Fe 3d": 0.15, "Pt 5d": 0.7, "O 2p": 0.38}}, "ground_state": {"method": "r²SCAN+U", "program": "our DFT code", "energy_above_hull_meV_per_atom": 21, "magnetic_order": "antiferromagnetic"}, "notes_on_the_results": {"notes": ["Within 1.5 eV of the Fermi level the density of states, per eV and atom and averaged over about 0.1 eV, is highest (0.88) at −1.45 eV. Unaveraged, it is under 0.002, as in a gap or a very light band, from about +0.87 to +1.22 eV.", "The remaining notes are on the crystal's structure and ground state.", "The electrons with a U may settle in several states, and this is the lowest that a search found in this cell.", "The crystal comes out as a metal with its U, which suits insulators: a U favours moments, and an order of charges or orbitals that would open a gap can be missed."]}, "run_times": {"this_property": ["Our DFT code, r²SCAN+U single point with density of states (12 atoms, 432 k-points, 2,310-point k-mesh for the density of states, spin-polarised): 35 s on 16 vCPUs (AMD EPYC)."]}}